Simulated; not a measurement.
{"formula": "AcBr3", "space_group": "P6_3/m", "property": "band gap", "method": {"name": "HSE06, without phonons or spin–orbit coupling, but for the values that name the coupling", "program": "dft", "known_error": "In our tests on ten ionic halides to which it gave 4 to 6 eV, HSE06 was 1.1 to 2.6 eV narrower than the measured band gap."}, "notes": ["The change that spin–orbit coupling makes to the gap is from HSE06 made self-consistent with it."], "caution": "The crystal's structure or ground state is in some doubt; see the notes after the results.", "values": {"band_gap_eV": 5.17, "gap_type": "direct", "valence_top_at": "Γ", "conduction_bottom_at": "Γ", "least_direct_gap_eV": 5.17, "band_gap_with_spin_orbit_eV": 4.94, "least_direct_gap_with_spin_orbit_eV": 4.94}, "structure": {"cell": {"a": 8.08, "c": 4.707}, "sites": [["Ac", "2c", "1/3", "2/3", 0.25], ["Br", "6h", 0.3826, 0.0857, 0.25]], "relaxed_in": "r²SCAN+rVV10", "starting_structure": "a measured one from the Crystallography Open Database"}, "ground_state": {"method": "r²SCAN+rVV10", "program": "dft", "energy_above_hull_meV_per_atom": 0, "band_gap_eV": 4.54, "band_gap_with_spin_orbit_eV": 4.34, "magnetic_order": "none"}, "notes_on_the_results": {"notes": ["The remaining notes are on the crystal's structure and ground state.", "Only estimates put some other structures of this formula higher, so one may still be lower. They rest partly on a stored DFT result in the DFT code's r²SCAN+D4, shifted by a fit to the scale of the DFT code's r²SCAN+rVV10, and partly on a structure that a learned potential relaxed, and DFT didn't."]}, "run_times": {"this_property": ["HSE06 single point with band energies (8 atoms, 36 k-points, bands at 2 k-points): 1.8 min on 16 vCPUs (AMD EPYC).", "HSE06 single point (8 atoms, 16 k-points): 17 s on 16 vCPUs (AMD EPYC).", "HSE06+SOC single point (8 atoms, 16 k-points): 1.8 min on 16 vCPUs (AMD EPYC).", "Together these used 62 vCPU-minutes."]}}